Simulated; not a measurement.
{"formula": "Cs2K2BeAs2", "space_group": "R-3m", "property": "spin–orbit splittings at the band edges", "method": {"name": "r²SCAN with spin–orbit coupling", "program": "dft", "known_error": "In our tests on 11 semiconductors with no atom heavier than tellurium, r²SCAN's split-off energies were typically 5% under the measured ones (in Carrier and Wei, arXiv:cond-mat/0403409), while its gaps are usually too narrow, and its spin splittings have had only one test against measurement (Sakano et al., arXiv:1205.3005)."}, "notes": ["The bands, and so the gap, were made self-consistent with spin–orbit coupling, with no atom moved.", "The crystal has an inversion, which with time reversal keeps every level twofold, so no band's spins are split.", "Coordinates of k are in the reciprocal axes of the conventional cell.", "The remaining notes are on the crystal's structure and ground state.", "The gap in r²SCAN+rVV10 is typically 20 to 30% too narrow, by our tests."], "structure": {"cell": {"a": 6.014, "c": 25.371}, "sites": [["Cs", "6c", 0, 0, 0.3717], ["K", "6c", 0, 0, 0.2088], ["Be", "3a", 0, 0, 0], ["As", "6c", 0, 0, 0.0816]], "relaxed_in": "r²SCAN+rVV10", "starting_structure": "a calculated one from the Open Quantum Materials Database"}, "values": {"r²SCAN_gap_without_the_coupling_eV": 1.51, "r²SCAN_gap_with_the_coupling_eV": 1.5, "valence_top_at": "zone-boundary point k = (0, 0.5, 1)", "conduction_bottom_at": "Γ", "valence_spin_splitting_meV": 0, "valence_spin_splitting_coefficient_α_eV_Å": 0, "conduction_spin_splitting_meV": 0, "conduction_spin_splitting_coefficient_α_eV_Å": 0}, "ground_state": {"method": "r²SCAN+rVV10", "program": "dft", "energy_above_hull_meV_per_atom": 23, "magnetic_order": "none"}, "notes_on_the_results": {"notes": ["Without the coupling, neither edge is a threefold level that lies clear of the other bands, so no split-off energy is given."]}, "run_times": {"this_property": ["r²SCAN single point, 2 runs (7 atoms): 6 s (49 k-points) and 11 s (196 k-points) on 4 vCPUs (Intel Xeon).", "r²SCAN single point with band energies, 2 runs (7 atoms, 49 k-points): 9 s (bands at 19 k-points) and 10 s (bands at 40 k-points) on 4 vCPUs (Intel Xeon).", "r²SCAN+SOC single point with band energies (7 atoms, 49 k-points, with a search for the band edges over many further k-points): 11 s on 16 vCPUs (Intel Xeon).", "Together these used 5.3 vCPU-minutes."]}}